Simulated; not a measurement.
{"formula": "MnCrVSe4", "space_group": "Cm", "property": "magnetic ground state among collinear orders", "method": {"name": "r²SCAN", "program": "dft", "known_error": "On metals of V to Ni other than oxides and halides in our tests, it told rightly whether a magnet has a net moment or is an antiferromagnet in 82 of 96, made strong magnets' net moments 14% too large on average, and gave moments to 13 of 22 that have no magnetic order. Its competing phases and elements may have used one too. Put on one zero, their energies agreed within 0.13 meV per atom in nine of ten, but about one magnetic run in fifty ended in another state."}, "notes": ["The moments are spins alone, and a site's is that within a sphere whose radius is about 0.4 of its atom's shortest bond.", "A label such as Se1 counts that element's sites, in the structure's order.", "The polarisation is averaged over about 0.1 eV.", "Without a U, r²SCAN can turn an insulating sulfide or selenide with moments into a metal, as r²SCAN did GaV₄S₈ in our tests, though most such metals had no gap in HSE06 either.", "r²SCAN can give a metal moments that are too large, or that the real one lacks, and can choose the wrong order."], "caution": "Some of these results are doubtful; see the notes after them.", "structure": {"cell": {"a": 13.239, "b": 3.697, "c": 6.495, "beta": 116.86}, "sites": [["Mn", "2a", 0, 0, 0], ["Cr", "2a", 0.2678, 0, 0.2913], ["V", "2a", 0.5401, 0, 0.588], ["Se", "2a", 0.1522, 0, 0.8429], ["Se", "2a", 0.3859, 0, 0.7244], ["Se", "2a", 0.6349, 0, 0.3112], ["Se", "2a", 0.9021, 0, 0.274]], "relaxed_in": "r²SCAN", "starting_structure": "a calculated one from the Open Quantum Materials Database"}, "values": {"magnetic_order": "ferromagnetic", "kind_of_order_is_decided_in_this_method": true, "net_moment_μB_per_formula_unit": 10.0, "magnetisation_T": 0.82, "site_moments_μB": {"Mn": 4.14, "Cr": 3.19, "V": 2.07, "Se1": -0.12, "Se2": -0.1, "Se3": -0.09, "Se4": -0.08}, "spin_polarisation_at_fermi_level_percent": 100, "whole_band_gap_of_the_insulating_spin_eV": 1.32, "list_of_orders": [{"order": "parallel spins", "energy_meV_per_magnetic_atom": 0}, {"order": "spins opposed in none of the Cr–Mn pairs at 3.18 Å, none of the Cr–V pairs at 3.23 Å, none of the Mn–V pairs at 3.48 Å, all at 4.06 Å, none of the Cr–Mn pairs at 4.61 Å, none at 4.87 Å and none of the Cr–V pairs at 4.91 Å", "energy_meV_per_magnetic_atom": 30}, {"order": "spins opposed in none of the Cr–Mn pairs at 3.18 Å, all of the Cr–V pairs at 3.23 Å, none of the Mn–V pairs at 3.48 Å, none at 4.06 Å, all of the Cr–Mn pairs at 4.61 Å, none at 4.87 Å and all of the Cr–V pairs at 4.91 Å", "energy_meV_per_magnetic_atom": 38}, {"order": "spins opposed in all of the Cr–Mn pairs at 3.18 Å, none of the Cr–V pairs at 3.23 Å, none of the Mn–V pairs at 3.48 Å, all at 4.06 Å, none of the Cr–Mn pairs at 4.61 Å, all at 4.87 Å and none of the Cr–V pairs at 4.91 Å", "energy_meV_per_magnetic_atom": 38}, {"order": "Cr opposed to Mn and V (spins opposed in all of the Cr–Mn pairs at 3.18 Å, all of the Cr–V pairs at 3.23 Å, none of the Mn–V pairs at 3.48 Å, none at 4.06 Å, all of the Cr–Mn pairs at 4.61 Å, all at 4.87 Å and all of the Cr–V pairs at 4.91 Å)", "energy_meV_per_magnetic_atom": 71}, {"order": "Mn and Cr opposed to V (spins opposed in none of the Cr–Mn pairs at 3.18 Å, all of the Cr–V pairs at 3.23 Å, all of the Mn–V pairs at 3.48 Å, all at 4.06 Å, none of the Cr–Mn pairs at 4.61 Å, none at 4.87 Å and all of the Cr–V pairs at 4.91 Å)", "energy_meV_per_magnetic_atom": 72}, {"order": "Cr and V opposed to Mn (spins opposed in all of the Cr–Mn pairs at 3.18 Å, none of the Cr–V pairs at 3.23 Å, all of the Mn–V pairs at 3.48 Å, all at 4.06 Å, all of the Cr–Mn pairs at 4.61 Å, all at 4.87 Å and none of the Cr–V pairs at 4.91 Å)", "energy_meV_per_magnetic_atom": 76}]}, "ground_state": {"method": "r²SCAN", "program": "dft", "energy_above_hull_meV_per_atom": 61}, "notes_on_the_results": {"notes": ["By their coarse meshes of k-points, the list's energies can be several meV off.", "The crystal's relaxation moved far from the starting structure.", "This is the lowest state found from 25 collinear starts. The list's distances and energies, per Mn or Cr or V atom, are from rougher runs with fewer k-points, on the structure relaxed from parallel spins. With the two compared states relaxed and with the full k-points, the best other state (spins opposed in all of the Cr–Mn pairs at 3.18 Å, all of Cr–V at 3.23 Å, half of Mn–V at 3.48 Å, half at 4.06 Å, half of Cr–Mn at 4.61 Å, none at 4.87 Å and none of Cr–V at 4.91 Å) lies 25 meV per Mn or Cr or V atom higher. The list leaves out further states, from +41 up.", "The best other state, which lay at +52 meV per Mn or Cr or V atom in the rougher runs, has relaxed into a structure that differs from the ground state's by a strain of up to 1.3% and shifts of up to 0.12 Å. A start with parallel spins that is relaxed from there reaches no clearly lower form.", "It is a half-metal, with its gap in the minority spin."]}}